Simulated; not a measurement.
{"formula": "SrSc2O4", "space_group": "Pnma", "property": "electric field gradients and quadrupole couplings", "method": {"name": "r²SCAN", "program": "our DFT code", "known_error": "In our tests on 74 crystals, 83 quadrupole couplings of various elements lay typically 10% from the measured ones, and within 25% four times in five, though small ones can be far off."}, "notes": ["The gradients are for atoms at rest. Vzz is the tensor's principal value of largest size. A coupling is the size of eQVzz/h, for the isotope's tabulated quadrupole moment Q (Stone, IAEA, INDC(NDS)-0833, 2021). A site's number counts its element's sites in the structure's order.", "The remaining notes are on the crystal's structure and ground state.", "The gap in r²SCAN is typically 20 to 30% too narrow, by our tests."], "caution": "Some of these results are doubtful; see the notes after them.", "values": {"sites": {"Sr": {"Vzz_1e21_V_per_m2": -5.13, "asymmetry": 0.75, "isotope": "87Sr", "quadrupole_coupling_size_MHz": 37.9, "highest_NQR_line_MHz": 6.01}, "Sc1": {"Vzz_1e21_V_per_m2": 2.47, "asymmetry": 0.41, "Vzz_axis": "at 77° to its shortest bond (to O)", "isotope": "45Sc", "quadrupole_coupling_size_MHz": 13.1, "highest_NQR_line_MHz": 2.77}, "Sc2": {"Vzz_1e21_V_per_m2": -1.61, "asymmetry": 0.71, "Vzz_axis": "along b", "isotope": "45Sc", "quadrupole_coupling_size_MHz": 8.57, "highest_NQR_line_MHz": 1.74}, "O1": {"Vzz_1e21_V_per_m2": -1.39, "asymmetry": 0.58, "isotope": "17O", "quadrupole_coupling_size_MHz": 0.863, "highest_NQR_line_MHz": 0.245}, "O2": {"Vzz_1e21_V_per_m2": -0.79, "asymmetry": 0.88, "isotope": "17O", "quadrupole_coupling_size_MHz": 0.489, "highest_NQR_line_MHz": 0.132}, "O3": {"Vzz_1e21_V_per_m2": -0.89, "asymmetry": 0.17, "isotope": "17O", "quadrupole_coupling_size_MHz": 0.551, "highest_NQR_line_MHz": 0.164}, "O4": {"Vzz_1e21_V_per_m2": -1.1, "asymmetry": 0.72, "isotope": "17O", "quadrupole_coupling_size_MHz": 0.683, "highest_NQR_line_MHz": 0.189}}}, "structure": {"cell": {"a": 9.696, "b": 3.186, "c": 11.295}, "sites": [["Sr", "4c", 0.2447, 0.25, 0.1537], ["Sc", "4c", 0.0697, 0.25, 0.39], ["Sc", "4c", 0.0787, 0.25, 0.8939], ["O", "4c", 0.0745, 0.25, 0.5737], ["O", "4c", 0.2925, 0.25, 0.8403], ["O", "4c", 0.3835, 0.25, 0.5205], ["O", "4c", 0.4782, 0.25, 0.2834]], "relaxed_in": "r²SCAN", "starting_structure": "a calculated one from the Alexandria database"}, "ground_state": {"method": "r²SCAN", "program": "our DFT code", "energy_above_hull_meV_per_atom": 0, "magnetic_order": "none"}, "notes_on_the_results": {"notes": ["Where the asymmetry is near 1, Vzz's sign and axis say little.", "The remaining notes are on the crystal's structure and ground state.", "Only estimates put some other structures of this formula higher, so one may still be lower. They rest partly on a stored DFT result in ABINIT's r²SCAN, shifted by a fit to the scale of our DFT code's r²SCAN, and partly on a structure that a learned potential relaxed, and DFT didn't."]}, "run_times": {"this_property": ["Our DFT code, r²SCAN single point with electric field gradients (28 atoms, 108 k-points): 7 s on 16 vCPUs (AMD EPYC)."]}}